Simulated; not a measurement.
{"formula": "Ti2Zn", "space_group": "I4/mmm", "property": "phonon-limited electrical resistivity", "method": {"name": "Harmonic phonons and their coupling to the electrons by linear response in r²SCAN, without spin–orbit coupling, and then the Boltzmann equation, whose result our own script scales to the converged plasma energy", "program": "dft", "known_error": "In our tests it gave 0.35 to 1.6 times the measured resistivities of 37 compounds, and typically 0.85 times."}, "notes": ["The mesh of phonons stands for a supercell 12 Å wide. The electrons' smearing of 0.4 eV, with which the phonons were calculated, can hide a weak charge-density wave. For the sums over the Fermi surface, the phonons and their coupling were interpolated onto a much denser mesh.", "The resistivity that is given without an axis is the inverse of the conductivity's mean over directions, the mean free path is a mean too, and the plasma energy a root mean square.", "Spin fluctuations are left out, and if they are strong here they would add to the resistivity.", "In our tests on 20 superconductors, λ in r²SCAN was typically 1.5 times the value inferred from experiment."], "caution": "Some of these results are doubtful; see the notes after them.", "values": {"resistivity_300K_microohm_cm": 46, "resistivity_by_axis_300K_microohm_cm": {"a": 41, "c": 57}, "resistivity_rise_300K_percent_per_K": 0.37, "resistivity_77K_microohm_cm": 6.5, "resistivity_of_8nm_wire_along_best_of_three_axes_300K_microohm_cm": 53, "current_weighted_mean_free_path_300K_nm": 2.7, "drude_lifetime_300K_fs": 7.1, "electronic_thermal_conductivity_by_wiedemann_franz_300K_W_per_m_K": 16, "plasma_energy_eV": 3.9, "plasma_energy_by_axis_eV": {"a": 4.1, "c": 3.5}, "root_mean_square_fermi_speed_1e6_m_per_s": 0.32, "states_of_both_spins_at_fermi_level_per_eV_per_atom": 0.92, "electron_phonon_coupling_lambda": 0.61, "transport_electron_phonon_coupling": 0.62, "phonon_energy_below_which_half_of_the_transport_coupling_lies_meV": 20, "phonon_energy_below_which_half_of_the_resistivity_at_77K_lies_meV": 13}, "structure": {"cell": {"a": 3.023, "c": 10.554}, "sites": [["Ti", "4e", 0, 0, 0.3364], ["Zn", "2a", 0, 0, 0]], "relaxed_in": "r²SCAN", "starting_structure": "a calculated one from the Materials Project"}, "ground_state": {"method": "r²SCAN", "program": "dft", "energy_above_hull_meV_per_atom": 0, "magnetic_order": "none"}, "notes_on_the_results": {"notes": ["In μΩ cm, the resistivity is 1207 times the transport coupling, λ_tr, over the square of the plasma energy in eV, times 0.94 for how fully 300 K excites the phonons, and times 0.97 for the rest: the current favours the states that scatter least, and the bands change within kT of the Fermi level. The rise with temperature and the value at 77 K are by Ziman's formula, which at 77 K lay 10 to 80% above the full Boltzmann equation in our tests.", "The mean free path is so short that a real crystal's resistivity would begin to saturate, below the value given. The wire is a square one along a, the best of three directions at right angles, whose walls scatter every electron diffusely. Wires in other directions may differ: in our two tests on cubic metals, they gave up to 7% more in NiAl, and about twice as much in ReO₃.", "The mean free path isn't scaled to the converged plasma energy, and its convergence with the mesh for the Fermi surface wasn't checked. With an eighth of the points on the mesh for the Fermi surface, the resistivity comes out 2% higher, and changes by up to 4% along single directions, and the wire's differs by 2%. The full mesh's density of states is within 3% of the converged one. The phonons' own mesh wasn't refined. At q = (0.5, 0, 0.5) in the reciprocal axes of the cell that is given, where a distortion would double the primitive cell, the phonons are merely interpolated, so an instability there could be missed."]}, "run_times": {"this_property": ["r²SCAN single point (3 atoms, 243 k-points): 4 s on 4 vCPUs (AMD EPYC).", "r²SCAN relaxation (3 atoms, 800 k-points, 4 steps): 8 s on 4 vCPUs (AMD EPYC).", "r²SCAN relaxation (3 atoms, 4,608 k-points, 4 steps): 7 s on 16 vCPUs (AMD EPYC).", "r²SCAN DFPT electron–phonon coupling with its ground state, Boltzmann resistivity and Eliashberg equations (3 atoms, 864 k-points, 32-point q-mesh, 16,384-point fine k- and q-mesh): 34 min on 16 vCPUs (AMD EPYC).", "Together these used 9.0 vCPU-hours."]}}